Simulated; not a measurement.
{"formula": "Sb(CH3)(N3)2", "space_group": "P-1", "property": "refractive index and optical absorption", "method": {"name": "r²SCAN+rVV10 by independent particles, moved to HSE06's gap, without excitons, local fields, phonons or spin–orbit coupling", "program": "dft", "known_error": "In our tests on 54 crystals with direct gaps over 1.2 eV, it missed the refractive index measured below the gap by 3% on average, while Abbe numbers were about a quarter too high, and absorption near the edge was often only half the measured."}, "notes": ["Local fields would lower the index and the absorption most for light polarised perpendicular to its chains. If p, d or f levels of Sb form a band edge, spin–orbit coupling mixes them, which can brighten a weak or forbidden transition, though not one that parity forbids, and can shrink the spread between polarisations.", "The onsets share the error of HSE06's gap. In our tests on 150 semiconductors to which it gave 1 to 4 eV, HSE06 missed the measured gap by 0.3 eV on average, and was up to about 1 eV too narrow in ionic ones.", "Coordinates of k are in the reciprocal axes of the conventional cell.", "The remaining notes are on the crystal's structure and ground state.", "r²SCAN makes azides too stable beside N₂. So an azide can seem stable though the real one would release energy by giving off N₂.", "The gap in r²SCAN+rVV10 is typically 20 to 30% too narrow, by our tests."], "structure": {"cell": {"a": 5.63, "b": 6.852, "c": 7.811, "alpha": 100.3, "beta": 107.53, "gamma": 99.98}, "sites": [["Sb", "2i", 0.0482, 0.4596, 0.2583], ["C", "2i", 0.3412, 0.7148, 0.8553], ["N", "2i", 0.0423, 0.321, 0.9193], ["N", "2i", 0.0369, 0.8601, 0.1507], ["N", "2i", 0.0628, 0.3274, 0.5462], ["N", "2i", 0.1091, 0.0326, 0.2125], ["N", "2i", 0.2377, 0.2496, 0.6082], ["N", "2i", 0.4002, 0.173, 0.6614], ["H", "2i", 0.3692, 0.8339, 0.9772], ["H", "2i", 0.3845, 0.7837, 0.7495], ["H", "2i", 0.4662, 0.6133, 0.8944]], "relaxed_in": "r²SCAN+rVV10", "starting_structure": "a measured one from the Crystallography Open Database"}, "values": {"refractive_index_at_long_wavelengths": 2.03, "electronic_permittivity": 4.1, "refractive_index_at_589_nm": 2.11, "refractive_index_at_589_nm_by_polarisation": {"at 35° from c": 1.84, "at 55° from c": 2.03, "at 14° from b": 2.42}, "birefringence_at_long_wavelengths": 0.511, "birefringence_at_589_nm": 0.581, "abbe_number": 16, "onset_of_direct_absorption_at_1_per_μm_eV": 3.88, "onset_above_band_gap_eV": 0.2, "onset_of_direct_absorption_at_10_per_μm_eV": 4.11, "direct_absorption_at_589_nm_per_μm": 0, "efficiency_of_an_ideal_solar_cell_0.5_μm_thick_by_direct_absorption_percent": 0.1}, "ground_state": {"method": "r²SCAN+rVV10", "program": "dft", "energy_above_hull_meV_per_atom": 461, "magnetic_order": "none"}, "notes_on_the_results": {"notes": ["Every transition is moved up by 0.72 eV, which makes the least direct gap 3.88 eV, as in HSE06. The band gap in HSE06 is 3.67 eV, and without phonons nothing is absorbed between the two.", "The transition across r²SCAN+rVV10's least direct gap, at a point near k = (0.07, −0.42, 0.03), is weak: its Kane energy 2|p|²/m is 0.08 eV, as a mean over polarisations. The first transition at that point whose mean Kane energy is 1 eV or more lies 1.42 eV higher.", "Some polarisation reaches 1 per μm at 3.88 eV, and at 4.13 eV all of them do, a spread of 0.25 eV. The first polarisation lies at 54° from c and the last at 31° from a, 79° apart.", "Up to 11 eV, the mean ε₂, smoothed by 0.1 eV, has peaks of 6.5 at 5.4 eV, 7.0 at 6.8 eV and 1.9 at 9.3 eV.", "The remaining notes are on the crystal's structure and ground state.", "Its volume ends 5% smaller than in the measured structure from which it began. The calculation leaves out thermal and zero-point expansion."]}, "run_times": {"this_property": ["HSE06 single point with band energies (22 atoms, 36 k-points, bands at 10 k-points): 21 s on 16 vCPUs (AMD EPYC).", "r²SCAN+rVV10 single point with independent-particle optics (22 atoms, 72 k-points, 36-point k-mesh for the optics, 114 bands, k·p interpolation between the k-points): 21 s on 16 vCPUs (AMD EPYC).", "r²SCAN+rVV10 single point with independent-particle optics (22 atoms, 72 k-points, 1 k-point for the optics, 34 empty bands): 14 s on 16 vCPUs (AMD EPYC).", "Together these used 15 vCPU-minutes."]}}